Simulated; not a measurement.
{"series": "Metals through monolayer h-BN with a single B vacancy, at 4% biaxial tension", "what_changes": "the metal", "about": "These values are gathered from the members' own records, and the series may have further members that aren't given here. A pair of members is compared in the methods that have both. The methods disagree on it if two put it in opposite orders, each by more than any stated margin, and it's otherwise too close to tell if one is within that margin. Signs are counted likewise. A percentage is null where the mean size is within the margin. Agreement between methods doesn't show that they're right.", "quantities": [{"quantity": "the barrier for one neutral atom to pass through, from where it lands on the upper face (0 where it falls into the opening; a low one can hide a deep trap, as it leaves out the energy to get away), in eV", "methods_and_checks": ["Plane-wave PAW DFT in our DFT code, on a neutral, free-standing sheet. r²SCAN+rVV10 (in TaS₂ and NbS₂, rev-vdW-DF2) relaxed the minima and paths, which the learned potential PET-MAD-S 1.6 proposed, and the other functionals are single points at its structures. The barriers are unchecked, as we found no measured one for a metal's passage through a known opening. Against related measurements, mostly on supported sheets or bulk crystals, r²SCAN+rVV10 missed two of our marks. Taking a top under the free atom's energy plus 0.3 eV as passable, it gave 4 of 5 reported outcomes (3 of them inferred with DFT's help), but not the only one that was blocked, Au at bilayer silica. For K on graphene it gave a binding 46% (0.46 eV) stronger, and a height just over 7% lower, than those on graphite, against marks of 25% and 7%. It met our marks on 6 bond lengths in graphene's holes (1.2% off on average; 4 are EXAFS fits of N-doped carbon powders) and on adatoms' sites and magnetism (5 of 6 right, but not Co's site). The search can miss a lower path or minimum. A second one, with other random starts and twice the effort, moved 5 of 58 random cases' barriers by over 0.1 eV: one down by 0.4 eV (53%), and four up by 8 to 14%. Another learned potential led DFT to a barrier over 0.1 eV lower in 2 of 27 (by 4 to 5%), and to such a deeper minimum in 1 of 28 (by 7% of its binding). Cells about twice as large moved 10 barriers by 0.05 eV on average (1.5% of their mean, but 45% of the smallest), and their binding energies by up to 7%, though the cases that depend most on the k-mesh weren't among them. In 4 cases VASP, on the same structures, differed by up to 0.02 eV in the barrier (at most 8%) and up to 0.13 eV in the binding energy (29% of that one)."], "members": [{"member": "Li", "note": "In r²SCAN+rVV10 the opening holds the atom 4.8 eV more tightly than the perfect sheet does, so getting away costs more than passing.", "r²SCAN+rVV10": 0.92, "HSE06+rVV10": 0.93, "rev-vdW-DF2": 0.93, "RPBE": 0.99}, {"member": "Na", "note": "In r²SCAN+rVV10 the opening holds the atom 3.9 eV more tightly than the perfect sheet does, so getting away costs more than passing.", "r²SCAN+rVV10": 2.28, "HSE06+rVV10": 2.27, "rev-vdW-DF2": 2.29, "RPBE": 2.49}, {"member": "Al", "note": "From above the atom relaxes as far as it does from below, so no barrier was found on the way in. What holds it back is the depth of its minimum. In r²SCAN+rVV10 the opening holds the atom 11.5 eV more tightly than the perfect sheet does, so getting away costs more than passing.", "r²SCAN+rVV10": 0.0}, {"member": "Ti", "note": "In r²SCAN+rVV10 the opening holds the atom 10.8 eV more tightly than the perfect sheet does, so getting away costs more than passing.", "r²SCAN+rVV10": 0.59, "HSE06+rVV10": 0.49, "rev-vdW-DF2": 0.65, "RPBE": 0.76}, {"member": "Cr", "note": "In r²SCAN+rVV10 the opening holds the atom 9.0 eV more tightly than the perfect sheet does, so getting away costs more than passing.", "r²SCAN+rVV10": 0.78, "HSE06+rVV10": 0.64, "rev-vdW-DF2": 0.61, "RPBE": 0.73}, {"member": "Mn", "note": "In r²SCAN+rVV10 the opening holds the atom 8.2 eV more tightly than the perfect sheet does, so getting away costs more than passing.", "r²SCAN+rVV10": 0.18, "HSE06+rVV10": 0.12, "rev-vdW-DF2": 0.24, "RPBE": 0.3}, {"member": "Co", "note": "From above the atom relaxes as far as it does from below, so no barrier was found on the way in. What holds it back is the depth of its minimum. In r²SCAN+rVV10 the opening holds the atom 7.8 eV more tightly than the perfect sheet does, so getting away costs more than passing.", "r²SCAN+rVV10": 0.0}, {"member": "Ni", "note": "In r²SCAN+rVV10 the cell's moment is 1 μB at the upper landing and 3 at the top, so the barrier assumes that the spin changes freely on the way. In r²SCAN+rVV10 the opening holds the atom 7.2 eV more tightly than the perfect sheet does, so getting away costs more than passing.", "r²SCAN+rVV10": 0.29, "HSE06+rVV10": 0.16, "rev-vdW-DF2": 0.45, "RPBE": 0.5}, {"member": "Cu", "note": "In r²SCAN+rVV10 the opening holds the atom 6.2 eV more tightly than the perfect sheet does, so getting away costs more than passing.", "r²SCAN+rVV10": 0.36, "HSE06+rVV10": 0.34, "rev-vdW-DF2": 0.32, "RPBE": 0.39}, {"member": "Mo", "note": "In r²SCAN+rVV10 the opening holds the atom 9.2 eV more tightly than the perfect sheet does, so getting away costs more than passing.", "r²SCAN+rVV10": 1.08, "HSE06+rVV10": 0.95, "rev-vdW-DF2": 1.0, "RPBE": 1.21}, {"member": "Ru", "note": "In r²SCAN+rVV10 the opening holds the atom 7.6 eV more tightly than the perfect sheet does, so getting away costs more than passing.", "r²SCAN+rVV10": 1.05, "HSE06+rVV10": 1.11, "rev-vdW-DF2": 1.04, "RPBE": 1.29}, {"member": "Rh", "note": "In r²SCAN+rVV10 the opening holds the atom 7.2 eV more tightly than the perfect sheet does, so getting away costs more than passing.", "r²SCAN+rVV10": 1.52, "HSE06+rVV10": 1.57, "rev-vdW-DF2": 1.47, "RPBE": 1.68}, {"member": "Pd", "note": "In r²SCAN+rVV10 the opening holds the atom 4.5 eV more tightly than the perfect sheet does, so getting away costs more than passing.", "r²SCAN+rVV10": 0.98, "HSE06+rVV10": 0.98, "rev-vdW-DF2": 1.01, "RPBE": 1.15}, {"member": "Ag", "note": "In r²SCAN+rVV10 the opening holds the atom 3.7 eV more tightly than the perfect sheet does, so getting away costs more than passing.", "r²SCAN+rVV10": 1.2, "HSE06+rVV10": 1.17, "rev-vdW-DF2": 1.25, "RPBE": 1.49}, {"member": "In", "note": "In r²SCAN+rVV10 the opening holds the atom 6.1 eV more tightly than the perfect sheet does, so getting away costs more than passing.", "r²SCAN+rVV10": 0.26, "HSE06+rVV10": 0.17, "rev-vdW-DF2": 0.36, "RPBE": 0.48}, {"member": "Ta", "note": "In r²SCAN+rVV10 the cell's moment is 2 μB at the upper landing and 0 at the top, so the barrier assumes that the spin changes freely on the way. In r²SCAN+rVV10 the opening holds the atom 11.0 eV more tightly than the perfect sheet does, so getting away costs more than passing.", "r²SCAN+rVV10": 0.24, "HSE06+rVV10": 0.15, "rev-vdW-DF2": 0.15, "RPBE": 0.47}, {"member": "W", "note": "In r²SCAN+rVV10 the cell's moment is 3 μB at the upper landing and 1 at the top, so the barrier assumes that the spin changes freely on the way. In r²SCAN+rVV10 the opening holds the atom 10.3 eV more tightly than the perfect sheet does, so getting away costs more than passing.", "r²SCAN+rVV10": 0.69, "HSE06+rVV10": 0.67, "rev-vdW-DF2": 0.44, "RPBE": 0.79}, {"member": "Ir", "note": "In r²SCAN+rVV10 the opening holds the atom 8.1 eV more tightly than the perfect sheet does, so getting away costs more than passing.", "r²SCAN+rVV10": 1.12, "HSE06+rVV10": 1.17, "rev-vdW-DF2": 1.1, "RPBE": 1.3}, {"member": "Pt", "note": "In r²SCAN+rVV10 the opening holds the atom 5.3 eV more tightly than the perfect sheet does, so getting away costs more than passing.", "r²SCAN+rVV10": 0.73, "HSE06+rVV10": 0.73, "rev-vdW-DF2": 0.78, "RPBE": 0.91}, {"member": "Au", "note": "In r²SCAN+rVV10 the cell's moment is 2 μB at the upper landing and 0 at the top, so the barrier assumes that the spin changes freely on the way. In r²SCAN+rVV10 the opening holds the atom 3.6 eV more tightly than the perfect sheet does, so getting away costs more than passing.", "r²SCAN+rVV10": 0.64, "HSE06+rVV10": 0.61, "rev-vdW-DF2": 0.53, "RPBE": 0.63}], "agreement": {"margin": 0.1, "all methods": {"on_each_member's_sign": {"agree": 18, "disagree": 0}, "on_each_pair's_order": {"agree": 120, "disagree": 3, "too_close_to_tell": 30}}, "HSE06+rVV10 against r²SCAN+rVV10": {"on_each_member's_sign": {"agree": 18, "disagree": 0}, "on_each_pair's_order": {"agree": 128, "disagree": 0, "too_close_to_tell": 25}, "mean_difference": -0.0378, "mean_absolute_difference_as_percent_of_the_mean_size": 6.8, "mean_absolute_difference_in_changes_between_members_as_percent_of_their_mean_size": 12.9}, "rev-vdW-DF2 against r²SCAN+rVV10": {"on_each_member's_sign": {"agree": 18, "disagree": 0}, "on_each_pair's_order": {"agree": 124, "disagree": 0, "too_close_to_tell": 29}, "mean_difference": -0.0161, "mean_absolute_difference_as_percent_of_the_mean_size": 9.1, "mean_absolute_difference_in_changes_between_members_as_percent_of_their_mean_size": 19.5}, "RPBE against r²SCAN+rVV10": {"on_each_member's_sign": {"agree": 18, "disagree": 0}, "on_each_pair's_order": {"agree": 127, "disagree": 0, "too_close_to_tell": 26}, "mean_difference": 0.147, "mean_absolute_difference_as_percent_of_the_mean_size": 18.6, "mean_absolute_difference_in_changes_between_members_as_percent_of_their_mean_size": 17.8}}}, {"quantity": "the atom's binding energy in the deepest minimum that was found at the opening with the sheet's atoms in their places, from the free atom (positive where it binds), in eV", "methods_and_checks": ["Plane-wave PAW DFT in our DFT code, on a neutral, free-standing sheet. r²SCAN+rVV10 (in TaS₂ and NbS₂, rev-vdW-DF2) relaxed the minima and paths, which the learned potential PET-MAD-S 1.6 proposed, and the other functionals are single points at its structures. The barriers are unchecked, as we found no measured one for a metal's passage through a known opening. Against related measurements, mostly on supported sheets or bulk crystals, r²SCAN+rVV10 missed two of our marks. Taking a top under the free atom's energy plus 0.3 eV as passable, it gave 4 of 5 reported outcomes (3 of them inferred with DFT's help), but not the only one that was blocked, Au at bilayer silica. For K on graphene it gave a binding 46% (0.46 eV) stronger, and a height just over 7% lower, than those on graphite, against marks of 25% and 7%. It met our marks on 6 bond lengths in graphene's holes (1.2% off on average; 4 are EXAFS fits of N-doped carbon powders) and on adatoms' sites and magnetism (5 of 6 right, but not Co's site). The search can miss a lower path or minimum. A second one, with other random starts and twice the effort, moved 5 of 58 random cases' barriers by over 0.1 eV: one down by 0.4 eV (53%), and four up by 8 to 14%. Another learned potential led DFT to a barrier over 0.1 eV lower in 2 of 27 (by 4 to 5%), and to such a deeper minimum in 1 of 28 (by 7% of its binding). Cells about twice as large moved 10 barriers by 0.05 eV on average (1.5% of their mean, but 45% of the smallest), and their binding energies by up to 7%, though the cases that depend most on the k-mesh weren't among them. In 4 cases VASP, on the same structures, differed by up to 0.02 eV in the barrier (at most 8%) and up to 0.13 eV in the binding energy (29% of that one)."], "members": [{"member": "Li", "r²SCAN+rVV10": 4.94, "HSE06+rVV10": 4.84, "rev-vdW-DF2": 5.18, "RPBE": 4.81}, {"member": "Na", "r²SCAN+rVV10": 4.01, "HSE06+rVV10": 3.86, "rev-vdW-DF2": 4.12, "RPBE": 3.73}, {"member": "Al", "r²SCAN+rVV10": 11.91, "HSE06+rVV10": 12.17, "rev-vdW-DF2": 11.6, "RPBE": 10.77}, {"member": "Ti", "r²SCAN+rVV10": 11.81, "HSE06+rVV10": 11.92, "rev-vdW-DF2": 12.23, "RPBE": 11.28}, {"member": "Cr", "r²SCAN+rVV10": 9.31, "HSE06+rVV10": 9.17, "rev-vdW-DF2": 9.61, "RPBE": 8.75}, {"member": "Mn", "r²SCAN+rVV10": 8.39, "HSE06+rVV10": 8.0, "rev-vdW-DF2": 8.62, "RPBE": 7.78}, {"member": "Co", "r²SCAN+rVV10": 8.69, "HSE06+rVV10": 8.3, "rev-vdW-DF2": 8.65, "RPBE": 7.63}, {"member": "Ni", "r²SCAN+rVV10": 8.13, "HSE06+rVV10": 7.6, "rev-vdW-DF2": 8.25, "RPBE": 7.32}, {"member": "Cu", "r²SCAN+rVV10": 6.84, "HSE06+rVV10": 6.29, "rev-vdW-DF2": 6.45, "RPBE": 5.65}, {"member": "Mo", "r²SCAN+rVV10": 9.47, "HSE06+rVV10": 9.73, "rev-vdW-DF2": 10.01, "RPBE": 8.89}, {"member": "Ru", "r²SCAN+rVV10": 8.86, "HSE06+rVV10": 8.86, "rev-vdW-DF2": 9.48, "RPBE": 8.31}, {"member": "Rh", "r²SCAN+rVV10": 8.51, "HSE06+rVV10": 8.44, "rev-vdW-DF2": 9.1, "RPBE": 7.92}, {"member": "Pd", "r²SCAN+rVV10": 6.06, "HSE06+rVV10": 5.62, "rev-vdW-DF2": 6.04, "RPBE": 4.98}, {"member": "Ag", "r²SCAN+rVV10": 4.01, "HSE06+rVV10": 3.79, "rev-vdW-DF2": 3.98, "RPBE": 3.04}, {"member": "In", "r²SCAN+rVV10": 6.46, "HSE06+rVV10": 6.87, "rev-vdW-DF2": 6.3, "RPBE": 5.3}, {"member": "Ta", "r²SCAN+rVV10": 12.15, "HSE06+rVV10": 12.34, "rev-vdW-DF2": 12.09, "RPBE": 11.07}, {"member": "W", "r²SCAN+rVV10": 10.71, "HSE06+rVV10": 10.97, "rev-vdW-DF2": 11.06, "RPBE": 9.89}, {"member": "Ir", "r²SCAN+rVV10": 9.4, "HSE06+rVV10": 9.58, "rev-vdW-DF2": 9.85, "RPBE": 8.61}, {"member": "Pt", "r²SCAN+rVV10": 7.36, "HSE06+rVV10": 7.3, "rev-vdW-DF2": 7.53, "RPBE": 6.36}, {"member": "Au", "r²SCAN+rVV10": 4.26, "HSE06+rVV10": 4.16, "rev-vdW-DF2": 4.22, "RPBE": 3.15}], "agreement": {"margin": 0.1, "all methods": {"on_each_member's_sign": {"agree": 20, "disagree": 0}, "on_each_pair's_order": {"agree": 181, "disagree": 7, "too_close_to_tell": 2}}, "HSE06+rVV10 against r²SCAN+rVV10": {"on_each_member's_sign": {"agree": 20, "disagree": 0}, "on_each_pair's_order": {"agree": 184, "disagree": 2, "too_close_to_tell": 4}, "mean_difference": -0.0735, "mean_absolute_difference_as_percent_of_the_mean_size": 3.0, "mean_absolute_difference_in_changes_between_members_as_percent_of_their_mean_size": 11.1}, "rev-vdW-DF2 against r²SCAN+rVV10": {"on_each_member's_sign": {"agree": 20, "disagree": 0}, "on_each_pair's_order": {"agree": 182, "disagree": 2, "too_close_to_tell": 6}, "mean_difference": 0.154, "mean_absolute_difference_as_percent_of_the_mean_size": 3.2, "mean_absolute_difference_in_changes_between_members_as_percent_of_their_mean_size": 11.3}, "RPBE against r²SCAN+rVV10": {"on_each_member's_sign": {"agree": 20, "disagree": 0}, "on_each_pair's_order": {"agree": 182, "disagree": 4, "too_close_to_tell": 4}, "mean_difference": -0.802, "mean_absolute_difference_as_percent_of_the_mean_size": 9.9, "mean_absolute_difference_in_changes_between_members_as_percent_of_their_mean_size": 11.9}}}]}